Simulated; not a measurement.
{"material": "amorphous Ti₀.₈Mg₀.₂O₁.₅₄N₀.₁₇ on 4H-SiC", "family": "amorphous insulators on GaN and silicon carbide", "design": {"channel": "4H-SiC", "host": "Ti", "guest": "Mg", "share": 0.2, "nitrogen": 0.1}, "what": "one periodic stack of amorphous Ti₀.₈Mg₀.₂O₁.₅₄N₀.₁₇ and 4H-SiC(0001), with two interfaces", "formula": "Mg8Ti32C120H24N8O72Si120", "method": "Quenched from the melt with the learned potential PET-MAD, and partly relaxed in r²SCAN with the channel's inner planes held. The barriers use this stack's line-up, HSE06 edges for the channel, and dielectric-dependent PBE0 edges for the vibrating glass. The channel is two mirrored halves, whose backs are capped with hydrogen and face each other across a gap.", "check_against_measurements": {"summary": "Barriers for holes were compared with 18 photoemission values from three groups, mostly of simple oxides on GaN. A change of insulator within one group's values was 0.63 eV off, against 1.03 eV for predicting no change, but among the metal oxides alone it was hardly better than predicting no change. Barriers for electrons failed the same check (1.6 eV off, no better than no change), and oxynitrides, the interface's own dipole and the other properties are unchecked.", "properties": {"barrier for holes": {"bar": "missed, with an error in a change of 0.63 eV, where 0.5 was allowed and predicting no change gives 1.03", "least_change_taken_as_resolved": "0.65 eV"}}, "failed": {"barrier for electrons": "an error in a change of 1.63 eV, against a bar of 0.50 and 1.60 for predicting no change"}}, "known_limit": "Against 12 measured cases on GaN and SiC, ten of this method's conduction edges were within about 0.8 eV, as often high as low. MgO's was about 3 eV too low, and that of an oxide of Al and Ti 1.5 eV too high. So a change in the barrier for electrons between insulators was no better than predicting none.", "caveats": ["By our own rule, a cell is partly crystallised if its cations' strongest Bragg peak is over half a perfect crystal's. Glassy ones have 0.15 to 0.4 of it, and some lie between.", "The hybrid's gaps of these glasses can miss those of real films by about 2 eV either way. Silica's is 9.9 eV against a measured 8.9 (Afanas'ev and Stesmans, 2000), and MgO's barriers on GaN are 2.3 eV for holes and 0.1 for electrons, against a measured 1.2 and 2.8 (Supardan and colleagues, 2019)."], "quench_ps": 13.8, "partly_crystallised": false, "strongest_bragg_peak_of_the_cations": 0.248, "barriers_ev": {"electrons": -0.372, "holes": 1.34}, "r2scan_gap_at_one_k_point_ev": 1.462, "largest_force_left_ev_angstrom": 0.082, "structure_from_learned_potential": {"lattice_angstrom": [[9.228, 5.328, 0.0], [-9.228, 5.328, 0.0], [0.0, 0.0, 45.077]], "sites_fractional": [["Si", 0.0051, 0.5026, 0.6093], ["Si", 0.1671, 0.8358, 0.6085], ["Si", 0.0014, 0.0004, 0.6088], ["Si", 0.1693, 0.3335, 0.6076], ["Si", 0.3321, 0.6654, 0.6083], ["Si", 0.3356, 0.1662, 0.6079], ["Si", 0.4996, 0.4974, 0.6083], ["Si", 0.6673, 0.8361, 0.6087], ["Si", 0.5027, 0.0014, 0.608], ["Si", 0.6668, 0.3326, 0.6082], ["Si", 0.8323, 0.6648, 0.6085], ["Si", 0.8368, 0.1663, 0.6084], ["C", 0.1678, 0.6692, 0.5942], ["C", 0.3357, 0.0006, 0.5941], ["C", 0.1686, 0.1662, 0.5941], ["C", 0.3348, 0.4998, 0.594], ["C", 0.4997, 0.8332, 0.5946], ["C", 0.501, 0.3326, 0.5936], ["C", 0.6658, 0.6671, 0.595], ["C", 0.8352, 0.9999, 0.5941], ["C", 0.6701, 0.1677, 0.5943], ["C", 0.8352, 0.499, 0.5949], ["C", 0.9986, 0.8327, 0.5946], ["C", 0.0022, 0.334, 0.5946], ["Si", 0.1667, 0.6672, 0.5524], ["Si", 0.3338, 0.0, 0.5523], ["Si", 0.1669, 0.1665, 0.5522], ["Si", 0.3336, 0.4999, 0.5522], ["Si", 0.4997, 0.8332, 0.5524], ["Si", 0.5, 0.3331, 0.5521], ["Si", 0.6664, 0.6669, 0.5526], ["Si", 0.8337, 0.9999, 0.5523], ["Si", 0.6674, 0.167, 0.5523], ["Si", 0.8338, 0.4997, 0.5526], ["Si", 0.9995, 0.8331, 0.5525], ["Si", 0.0002, 0.3335, 0.5524], ["C", 0.1667, 0.5, 0.5382], ["C", 0.3333, 0.8333, 0.5382], ["C", 0.1667, 1.0, 0.5382], ["C", 0.3333, 0.3333, 0.5382], ["C", 0.5, 0.6667, 0.5382], ["C", 0.5, 0.1667, 0.5382], ["C", 0.6667, 0.5, 0.5382], ["C", 0.8333, 0.8333, 0.5382], ["C", 0.6667, 1.0, 0.5382], ["C", 0.8333, 0.3333, 0.5382], ["C", 0.0, 0.6667, 0.5382], ["C", 0.0, 0.1667, 0.5382], ["Si", 0.1667, 0.5, 0.4962], ["Si", 0.3333, 0.8333, 0.4962], ["Si", 0.1667, 1.0, 0.4962], ["Si", 0.3333, 0.3333, 0.4962], ["Si", 0.5, 0.6667, 0.4962], ["Si", 0.5, 0.1667, 0.4962], ["Si", 0.6667, 0.5, 0.4962], ["Si", 0.8333, 0.8333, 0.4962], ["Si", 0.6667, 1.0, 0.4962], ["Si", 0.8333, 0.3333, 0.4962], ["Si", 0.0, 0.6667, 0.4962], ["Si", 0.0, 0.1667, 0.4962], ["C", 0.1667, 0.6667, 0.4822], ["C", 0.3333, 0.0, 0.4822], ["C", 0.1667, 0.1667, 0.4822], ["C", 0.3333, 0.5, 0.4822], ["C", 0.5, 0.8333, 0.4822], ["C", 0.5, 0.3333, 0.4822], ["C", 0.6667, 0.6667, 0.4822], ["C", 0.8333, 0.0, 0.4822], ["C", 0.6667, 0.1667, 0.4822], ["C", 0.8333, 0.5, 0.4822], ["C", 0.0, 0.8333, 0.4822], ["C", 0.0, 0.3333, 0.4822], ["Si", 0.1667, 0.6667, 0.4404], ["Si", 0.3333, 0.0, 0.4404], ["Si", 0.1667, 0.1667, 0.4404], ["Si", 0.3333, 0.5, 0.4404], ["Si", 0.5, 0.8333, 0.4404], ["Si", 0.5, 0.3333, 0.4404], ["Si", 0.6667, 0.6667, 0.4404], ["Si", 0.8333, 0.0, 0.4404], ["Si", 0.6667, 0.1667, 0.4404], ["Si", 0.8333, 0.5, 0.4404], ["Si", 0.0, 0.8333, 0.4404], ["Si", 0.0, 0.3333, 0.4404], ["C", 1.0, 0.5, 0.4265], ["C", 0.1667, 0.8333, 0.4265], ["C", 0.0, 0.0, 0.4265], ["C", 0.1667, 0.3333, 0.4265], ["C", 0.3333, 0.6667, 0.4265], ["C", 0.3333, 0.1667, 0.4265], ["C", 0.5, 0.5, 0.4265], ["C", 0.6667, 0.8333, 0.4265], ["C", 0.5, 1.0, 0.4265], ["C", 0.6667, 0.3333, 0.4265], ["C", 0.8333, 0.6667, 0.4265], ["C", 0.8333, 0.1667, 0.4265], ["Si", 1.0, 0.5, 0.3845], ["Si", 0.1667, 0.8333, 0.3845], ["Si", 0.0, 0.0, 0.3845], ["Si", 0.1667, 0.3333, 0.3845], ["Si", 0.3333, 0.6667, 0.3845], ["Si", 0.3333, 0.1667, 0.3845], ["Si", 0.5, 0.5, 0.3845], ["Si", 0.6667, 0.8333, 0.3845], ["Si", 0.5, 1.0, 0.3845], ["Si", 0.6667, 0.3333, 0.3845], ["Si", 0.8333, 0.6667, 0.3845], ["Si", 0.8333, 0.1667, 0.3845], ["C", 0.1667, 0.6667, 0.3705], ["C", 0.3333, 0.0, 0.3705], ["C", 0.1667, 0.1667, 0.3705], ["C", 0.3333, 0.5, 0.3705], ["C", 0.5, 0.8333, 0.3705], ["C", 0.5, 0.3333, 0.3705], ["C", 0.6667, 0.6667, 0.3705], ["C", 0.8333, 0.0, 0.3705], ["C", 0.6667, 0.1667, 0.3705], ["C", 0.8333, 0.5, 0.3705], ["C", 0.0, 0.8333, 0.3705], ["C", 0.0, 0.3333, 0.3705], ["H", 0.1667, 0.6667, 0.3468], ["H", 0.3333, 0.0, 0.3468], ["H", 0.1667, 0.1667, 0.3468], ["H", 0.3333, 0.5, 0.3468], ["H", 0.5, 0.8333, 0.3468], ["H", 0.5, 0.3333, 0.3468], ["H", 0.6667, 0.6667, 0.3468], ["H", 0.8333, 0.0, 0.3468], ["H", 0.6667, 0.1667, 0.3468], ["H", 0.8333, 0.5, 0.3468], ["H", 0.0, 0.8333, 0.3468], ["H", 0.0, 0.3333, 0.3468], ["Si", 0.0016, 0.5084, 0.0003], ["Si", 0.1706, 0.8433, 0.0001], ["Si", 0.9963, 0.0002, 0.9988], ["Si", 0.167, 0.3361, 0.0008], ["Si", 0.3351, 0.6728, 0.0007], ["Si", 0.3343, 0.1725, 0.0003], ["Si", 0.4976, 0.5036, 0.9998], ["Si", 0.6652, 0.8389, 0.0002], ["Si", 0.5002, 0.0046, 0.0019], ["Si", 0.6674, 0.34, 0.9958], ["Si", 0.8313, 0.6726, 0.001], ["Si", 0.8346, 0.1724, 0.0002], ["C", 0.1684, 0.6733, 0.0139], ["C", 0.3355, 0.0076, 0.0147], ["C", 0.1643, 0.1668, 0.0136], ["C", 0.3327, 0.5043, 0.0142], ["C", 0.5, 0.8377, 0.015], ["C", 0.5023, 0.3385, 0.013], ["C", 0.6635, 0.6706, 0.0137], ["C", 0.8338, 0.0042, 0.0139], ["C", 0.6679, 0.1738, 0.0127], ["C", 0.832, 0.5034, 0.0133], ["C", 0.0006, 0.8379, 0.0137], ["C", 0.001, 0.3394, 0.0134], ["Si", 0.1668, 0.6678, 0.0559], ["Si", 0.3336, 0.0014, 0.0562], ["Si", 0.1659, 0.166, 0.0557], ["Si", 0.3334, 0.5008, 0.056], ["Si", 0.5001, 0.8339, 0.0564], ["Si", 0.5012, 0.3343, 0.0553], ["Si", 0.6657, 0.667, 0.0558], ["Si", 0.8336, 0.0006, 0.0558], ["Si", 0.667, 0.1687, 0.0554], ["Si", 0.8324, 0.4999, 0.0554], ["Si", 0.0002, 0.8343, 0.0558], ["Si", 0.0001, 0.3344, 0.0557], ["C", 0.1667, 0.5, 0.0697], ["C", 0.3333, 0.8333, 0.0697], ["C", 0.1667, 1.0, 0.0697], ["C", 0.3333, 0.3333, 0.0697], ["C", 0.5, 0.6667, 0.0697], ["C", 0.5, 0.1667, 0.0697], ["C", 0.6667, 0.5, 0.0697], ["C", 0.8333, 0.8333, 0.0697], ["C", 0.6667, 1.0, 0.0697], ["C", 0.8333, 0.3333, 0.0697], ["C", 0.0, 0.6667, 0.0697], ["C", 0.0, 0.1667, 0.0697], ["Si", 0.1667, 0.5, 0.1117], ["Si", 0.3333, 0.8333, 0.1117], ["Si", 0.1667, 1.0, 0.1117], ["Si", 0.3333, 0.3333, 0.1117], ["Si", 0.5, 0.6667, 0.1117], ["Si", 0.5, 0.1667, 0.1117], ["Si", 0.6667, 0.5, 0.1117], ["Si", 0.8333, 0.8333, 0.1117], ["Si", 0.6667, 1.0, 0.1117], ["Si", 0.8333, 0.3333, 0.1117], ["Si", 0.0, 0.6667, 0.1117], ["Si", 0.0, 0.1667, 0.1117], ["C", 0.1667, 0.6667, 0.1257], ["C", 0.3333, 0.0, 0.1257], ["C", 0.1667, 0.1667, 0.1257], ["C", 0.3333, 0.5, 0.1257], ["C", 0.5, 0.8333, 0.1257], ["C", 0.5, 0.3333, 0.1257], ["C", 0.6667, 0.6667, 0.1257], ["C", 0.8333, 0.0, 0.1257], ["C", 0.6667, 0.1667, 0.1257], ["C", 0.8333, 0.5, 0.1257], ["C", 0.0, 0.8333, 0.1257], ["C", 0.0, 0.3333, 0.1257], ["Si", 0.1667, 0.6667, 0.1676], ["Si", 0.3333, 0.0, 0.1676], ["Si", 0.1667, 0.1667, 0.1676], ["Si", 0.3333, 0.5, 0.1676], ["Si", 0.5, 0.8333, 0.1676], ["Si", 0.5, 0.3333, 0.1676], ["Si", 0.6667, 0.6667, 0.1676], ["Si", 0.8333, 0.0, 0.1676], ["Si", 0.6667, 0.1667, 0.1676], ["Si", 0.8333, 0.5, 0.1676], ["Si", 0.0, 0.8333, 0.1676], ["Si", 0.0, 0.3333, 0.1676], ["C", 1.0, 0.5, 0.1814], ["C", 0.1667, 0.8333, 0.1814], ["C", 0.0, 0.0, 0.1814], ["C", 0.1667, 0.3333, 0.1814], ["C", 0.3333, 0.6667, 0.1814], ["C", 0.3333, 0.1667, 0.1814], ["C", 0.5, 0.5, 0.1814], ["C", 0.6667, 0.8333, 0.1814], ["C", 0.5, 1.0, 0.1814], ["C", 0.6667, 0.3333, 0.1814], ["C", 0.8333, 0.6667, 0.1814], ["C", 0.8333, 0.1667, 0.1814], ["Si", 1.0, 0.5, 0.2234], ["Si", 0.1667, 0.8333, 0.2234], ["Si", 0.0, 0.0, 0.2234], ["Si", 0.1667, 0.3333, 0.2234], ["Si", 0.3333, 0.6667, 0.2234], ["Si", 0.3333, 0.1667, 0.2234], ["Si", 0.5, 0.5, 0.2234], ["Si", 0.6667, 0.8333, 0.2234], ["Si", 0.5, 1.0, 0.2234], ["Si", 0.6667, 0.3333, 0.2234], ["Si", 0.8333, 0.6667, 0.2234], ["Si", 0.8333, 0.1667, 0.2234], ["C", 0.1667, 0.6667, 0.2374], ["C", 0.3333, 0.0, 0.2374], ["C", 0.1667, 0.1667, 0.2374], ["C", 0.3333, 0.5, 0.2374], ["C", 0.5, 0.8333, 0.2374], ["C", 0.5, 0.3333, 0.2374], ["C", 0.6667, 0.6667, 0.2374], ["C", 0.8333, 0.0, 0.2374], ["C", 0.6667, 0.1667, 0.2374], ["C", 0.8333, 0.5, 0.2374], ["C", 0.0, 0.8333, 0.2374], ["C", 0.0, 0.3333, 0.2374], ["H", 0.1667, 0.6667, 0.2612], ["H", 0.3333, 0.0, 0.2612], ["H", 0.1667, 0.1667, 0.2612], ["H", 0.3333, 0.5, 0.2612], ["H", 0.5, 0.8333, 0.2612], ["H", 0.5, 0.3333, 0.2612], ["H", 0.6667, 0.6667, 0.2612], ["H", 0.8333, 0.0, 0.2612], ["H", 0.6667, 0.1667, 0.2612], ["H", 0.8333, 0.5, 0.2612], ["H", 0.0, 0.8333, 0.2612], ["H", 0.0, 0.3333, 0.2612], ["O", 0.8832, 0.8159, 0.8876], ["O", 0.4102, 0.1054, 0.7899], ["O", 0.6773, 0.8379, 0.7333], ["Ti", 0.5893, 0.8718, 0.7644], ["Mg", 0.8268, 0.314, 0.708], ["Ti", 0.1091, 0.3853, 0.8221], ["O", 0.5136, 0.9899, 0.7465], ["O", 0.4891, 0.3188, 0.6896], ["Ti", 0.6167, 0.3184, 0.9127], ["O", 0.0255, 0.5102, 0.6451], ["O", 0.0007, 0.7948, 0.8023], ["O", 0.2338, 0.7597, 0.8006], ["Ti", 0.3491, 0.206, 0.8128], ["Mg", 0.2138, 0.9318, 0.7776], ["N", 0.8055, 0.9692, 0.7775], ["O", 0.3434, 0.6893, 0.9641], ["O", 0.6004, 0.321, 0.7524], ["Ti", 0.1761, 0.5401, 0.6717], ["O", 0.5975, 0.9967, 0.7993], ["O", 0.3356, 0.1811, 0.9633], ["O", 0.8798, 0.9587, 0.8305], ["O", 0.8517, 0.5588, 0.846], ["O", 0.6446, 0.6046, 0.6975], ["N", 0.6586, 0.8534, 0.9623], ["Ti", 0.6853, 0.5091, 0.67], ["O", 0.2038, 0.8085, 0.7445], ["O", 0.9824, 0.3621, 0.8618], ["Mg", 0.8385, 0.9622, 0.8722], ["Mg", 0.5012, 0.6601, 0.7118], ["Ti", 0.9994, 0.1811, 0.6731], ["O", 0.6525, 0.3295, 0.6448], ["O", 0.0122, 0.012, 0.6452], ["O", 0.7914, 0.4777, 0.7004], ["Ti", 0.8116, 0.0182, 0.9416], ["O", 0.1806, 0.3306, 0.9648], ["O", 0.8423, 0.1716, 0.9637], ["Ti", 0.2633, 0.7416, 0.8787], ["Ti", 0.1428, 0.9726, 0.6719], ["Ti", 0.3597, 0.8673, 0.7159], ["N", 0.1138, 0.7547, 0.862], ["O", 0.1537, 0.5733, 0.9056], ["O", 0.9748, 0.9876, 0.9617], ["Ti", 0.7875, 0.0595, 0.8137], ["Ti", 0.99, 0.3181, 0.7633], ["Mg", 0.1707, 0.6895, 0.9416], ["O", 0.4526, 0.3356, 0.9077], ["O", 0.5174, 0.117, 0.9122], ["O", 0.0146, 0.343, 0.6897], ["O", 0.8239, 0.6755, 0.965], ["O", 0.342, 0.0064, 0.6939], ["N", 0.7875, 0.5006, 0.9057], ["O", 0.319, 0.6507, 0.6441], ["O", 0.6476, 0.1514, 0.6906], ["Ti", 0.6581, 0.9825, 0.6719], ["Ti", 0.5041, 0.1648, 0.6722], ["O", 0.8416, 0.0412, 0.6951], ["O", 0.0066, 0.4951, 0.8146], ["Ti", 0.4978, 0.8566, 0.9428], ["O", 0.6647, 0.8565, 0.6448], ["O", 0.7325, 0.0545, 0.856], ["O", 0.2328, 0.3548, 0.9083], ["O", 0.013, 0.1926, 0.7423], ["Ti", 0.022, 0.9298, 0.9212], ["Ti", 0.8472, 0.539, 0.9449], ["O", 0.0111, 0.9435, 0.754], ["Ti", 0.8191, 0.3711, 0.8411], ["Ti", 0.4182, 0.5314, 0.7813], ["Ti", 0.3289, 0.3389, 0.9428], ["Ti", 0.8837, 0.9873, 0.7377], ["O", 0.0227, 0.742, 0.9208], ["O", 0.8299, 0.6303, 0.7489], ["O", 0.3397, 0.1642, 0.6447], ["O", 0.1731, 0.3328, 0.6444], ["O", 0.1928, 0.3074, 0.8528], ["Ti", 0.2104, 0.6397, 0.7649], ["Ti", 0.9684, 0.946, 0.7955], ["O", 0.6814, 0.2626, 0.8727], ["O", 0.0295, 0.8508, 0.6971], ["O", 0.8419, 0.1554, 0.6448], ["O", 0.1674, 0.1729, 0.6878], ["O", 0.4286, 0.3982, 0.8046], ["Ti", 0.155, 0.4364, 0.8819], ["O", 0.5193, 0.0186, 0.6445], ["N", 0.196, 0.0647, 0.9076], ["O", 0.1879, 0.8618, 0.9645], ["O", 0.5068, 0.7215, 0.796], ["O", 0.4912, 0.9963, 0.9652], ["O", 0.4356, 0.9033, 0.8604], ["O", 0.6483, 0.9655, 0.9128], ["O", 0.1608, 0.0877, 0.8022], ["Ti", 0.9214, 0.6699, 0.8842], ["O", 0.9307, 0.0472, 0.9101], ["O", 0.3437, 0.8348, 0.9166], ["O", 0.8139, 0.6459, 0.6445], ["O", 0.1627, 0.8541, 0.6441], ["O", 0.4733, 0.4883, 0.9632], ["Mg", 0.3353, 0.0191, 0.9365], ["O", 0.0056, 0.5274, 0.9637], ["Ti", 0.2818, 0.2298, 0.8818], ["Ti", 0.0473, 0.6803, 0.8241], ["Mg", 0.0043, 0.6806, 0.7212], ["O", 0.3858, 0.707, 0.7451], ["O", 0.7973, 0.2449, 0.7525], ["Ti", 0.6716, 0.5073, 0.7332], ["O", 0.2703, 0.5947, 0.8559], ["O", 0.3237, 0.4874, 0.6913], ["O", 0.0424, 0.5112, 0.7465], ["O", 0.5032, 0.8476, 0.6933], ["O", 0.3694, 0.185, 0.8523], ["O", 0.5096, 0.531, 0.7481], ["O", 0.4966, 0.4796, 0.6447], ["Mg", 0.4288, 0.8281, 0.82], ["Ti", 0.3357, 0.3439, 0.6732], ["N", 0.2116, 0.4703, 0.7846], ["Ti", 0.6094, 0.1836, 0.7716], ["Ti", 0.5912, 0.0555, 0.8802], ["O", 0.7092, 0.2778, 0.8099], ["N", 0.6811, 0.3592, 0.957], ["O", 0.1982, 0.6811, 0.6967], ["N", 0.9578, 0.2344, 0.804]]}, "structure_after_r2scan": {"lattice_angstrom": [[9.228, 5.328, 0.0], [-9.228, 5.328, 0.0], [0.0, 0.0, 45.077]], "sites_fractional": [["Si", 0.0034, 0.4997, 0.6087], ["Si", 0.1657, 0.8333, 0.608], ["Si", 0.0001, 0.9983, 0.6081], ["Si", 0.1675, 0.3312, 0.6072], ["Si", 0.3312, 0.6627, 0.6077], ["Si", 0.3341, 0.1639, 0.6075], ["Si", 0.4985, 0.4949, 0.608], ["Si", 0.6661, 0.8334, 0.6082], ["Si", 0.5013, 0.9989, 0.6076], ["Si", 0.6646, 0.3293, 0.6078], ["Si", 0.8308, 0.662, 0.6085], ["Si", 0.8352, 0.1635, 0.6081], ["C", 0.1668, 0.667, 0.5941], ["C", 0.3345, 0.9984, 0.594], ["C", 0.1674, 0.1646, 0.594], ["C", 0.3338, 0.4975, 0.5939], ["C", 0.4985, 0.831, 0.5944], ["C", 0.4998, 0.3305, 0.5934], ["C", 0.6649, 0.665, 0.595], ["C", 0.8339, 0.9977, 0.5939], ["C", 0.6688, 0.1652, 0.5943], ["C", 0.8339, 0.4966, 0.5949], ["C", 0.9971, 0.8302, 0.5945], ["C", 0.0005, 0.3316, 0.5944], ["Si", 0.1665, 0.6669, 0.5523], ["Si", 0.3337, 0.9997, 0.5522], ["Si", 0.1668, 0.1663, 0.5521], ["Si", 0.3335, 0.4994, 0.5521], ["Si", 0.4994, 0.8328, 0.5523], ["Si", 0.4997, 0.3327, 0.552], ["Si", 0.6662, 0.6665, 0.5526], ["Si", 0.8335, 0.9994, 0.5522], ["Si", 0.6673, 0.1666, 0.5523], ["Si", 0.8336, 0.4993, 0.5526], ["Si", 0.999, 0.8326, 0.5524], ["Si", 0.9998, 0.3329, 0.5523], ["C", 0.1667, 0.5, 0.5382], ["C", 0.3333, 0.8333, 0.5382], ["C", 0.1667, 1.0, 0.5382], ["C", 0.3333, 0.3333, 0.5382], ["C", 0.5, 0.6667, 0.5382], ["C", 0.5, 0.1667, 0.5382], ["C", 0.6667, 0.5, 0.5382], ["C", 0.8333, 0.8333, 0.5382], ["C", 0.6667, 1.0, 0.5382], ["C", 0.8333, 0.3333, 0.5382], ["C", 0.0, 0.6667, 0.5382], ["C", 0.0, 0.1667, 0.5382], ["Si", 0.1667, 0.5, 0.4962], ["Si", 0.3333, 0.8333, 0.4962], ["Si", 0.1667, 1.0, 0.4962], ["Si", 0.3333, 0.3333, 0.4962], ["Si", 0.5, 0.6667, 0.4962], ["Si", 0.5, 0.1667, 0.4962], ["Si", 0.6667, 0.5, 0.4962], ["Si", 0.8333, 0.8333, 0.4962], ["Si", 0.6667, 1.0, 0.4962], ["Si", 0.8333, 0.3333, 0.4962], ["Si", 0.0, 0.6667, 0.4962], ["Si", 0.0, 0.1667, 0.4962], ["C", 0.1667, 0.6667, 0.4822], ["C", 0.3333, 0.0, 0.4822], ["C", 0.1667, 0.1667, 0.4822], ["C", 0.3333, 0.5, 0.4822], ["C", 0.5, 0.8333, 0.4822], ["C", 0.5, 0.3333, 0.4822], ["C", 0.6667, 0.6667, 0.4822], ["C", 0.8333, 0.0, 0.4822], ["C", 0.6667, 0.1667, 0.4822], ["C", 0.8333, 0.5, 0.4822], ["C", 0.0, 0.8333, 0.4822], ["C", 0.0, 0.3333, 0.4822], ["Si", 0.1667, 0.6667, 0.4404], ["Si", 0.3333, 0.0, 0.4404], ["Si", 0.1667, 0.1667, 0.4404], ["Si", 0.3333, 0.5, 0.4404], ["Si", 0.5, 0.8333, 0.4404], ["Si", 0.5, 0.3333, 0.4404], ["Si", 0.6667, 0.6667, 0.4404], ["Si", 0.8333, 0.0, 0.4404], ["Si", 0.6667, 0.1667, 0.4404], ["Si", 0.8333, 0.5, 0.4404], ["Si", 0.0, 0.8333, 0.4404], ["Si", 0.0, 0.3333, 0.4404], ["C", 1.0, 0.5, 0.4265], ["C", 0.1667, 0.8333, 0.4265], ["C", 0.0, 0.0, 0.4265], ["C", 0.1667, 0.3333, 0.4265], ["C", 0.3333, 0.6667, 0.4265], ["C", 0.3333, 0.1667, 0.4265], ["C", 0.5, 0.5, 0.4265], ["C", 0.6667, 0.8333, 0.4265], ["C", 0.5, 1.0, 0.4265], ["C", 0.6667, 0.3333, 0.4265], ["C", 0.8333, 0.6667, 0.4265], ["C", 0.8333, 0.1667, 0.4265], ["Si", 1.0, 0.5, 0.3845], ["Si", 0.1667, 0.8333, 0.3845], ["Si", 0.0, 0.0, 0.3845], ["Si", 0.1667, 0.3333, 0.3845], ["Si", 0.3333, 0.6667, 0.3845], ["Si", 0.3333, 0.1667, 0.3845], ["Si", 0.5, 0.5, 0.3845], ["Si", 0.6667, 0.8333, 0.3845], ["Si", 0.5, 1.0, 0.3845], ["Si", 0.6667, 0.3333, 0.3845], ["Si", 0.8333, 0.6667, 0.3845], ["Si", 0.8333, 0.1667, 0.3845], ["C", 0.1667, 0.6667, 0.3705], ["C", 0.3333, 0.0, 0.3705], ["C", 0.1667, 0.1667, 0.3705], ["C", 0.3333, 0.5, 0.3705], ["C", 0.5, 0.8333, 0.3705], ["C", 0.5, 0.3333, 0.3705], ["C", 0.6667, 0.6667, 0.3705], ["C", 0.8333, 0.0, 0.3705], ["C", 0.6667, 0.1667, 0.3705], ["C", 0.8333, 0.5, 0.3705], ["C", 0.0, 0.8333, 0.3705], ["C", 0.0, 0.3333, 0.3705], ["H", 0.1667, 0.6667, 0.3468], ["H", 0.3333, 0.0, 0.3468], ["H", 0.1667, 0.1667, 0.3468], ["H", 0.3333, 0.5, 0.3468], ["H", 0.5, 0.8333, 0.3468], ["H", 0.5, 0.3333, 0.3468], ["H", 0.6667, 0.6667, 0.3468], ["H", 0.8333, 0.0, 0.3468], ["H", 0.6667, 0.1667, 0.3468], ["H", 0.8333, 0.5, 0.3468], ["H", 0.0, 0.8333, 0.3468], ["H", 0.0, 0.3333, 0.3468], ["Si", 0.0012, 0.5041, 0.0002], ["Si", 0.1685, 0.8392, 0.9998], ["Si", 0.9962, 0.9975, 0.9992], ["Si", 0.1672, 0.3336, 0.0007], ["Si", 0.3342, 0.6691, 0.001], ["Si", 0.333, 0.1689, 0.0005], ["Si", 0.4974, 0.5007, 0.9999], ["Si", 0.6646, 0.8353, 0.0004], ["Si", 0.4989, 0.0012, 0.0019], ["Si", 0.666, 0.3352, 0.9962], ["Si", 0.8315, 0.6702, 0.0005], ["Si", 0.8343, 0.1688, 0.9998], ["C", 0.1675, 0.6702, 0.0138], ["C", 0.334, 0.0039, 0.0145], ["C", 0.1639, 0.1646, 0.0136], ["C", 0.3326, 0.5017, 0.0143], ["C", 0.4993, 0.835, 0.0151], ["C", 0.5011, 0.3353, 0.0131], ["C", 0.6639, 0.6676, 0.0136], ["C", 0.8333, 0.0017, 0.014], ["C", 0.6674, 0.17, 0.0126], ["C", 0.8317, 0.5008, 0.013], ["C", 0.9998, 0.8348, 0.0138], ["C", 0.0006, 0.336, 0.0132], ["Si", 0.1667, 0.6673, 0.0558], ["Si", 0.3332, 0.0007, 0.0561], ["Si", 0.1657, 0.1656, 0.0557], ["Si", 0.3333, 0.5003, 0.056], ["Si", 0.4999, 0.8334, 0.0564], ["Si", 0.5009, 0.3337, 0.0553], ["Si", 0.6658, 0.6666, 0.0557], ["Si", 0.8334, 0.0001, 0.0558], ["Si", 0.6669, 0.1679, 0.0553], ["Si", 0.8324, 0.4996, 0.0553], ["Si", 0.0001, 0.8337, 0.0557], ["Si", 0.0001, 0.3337, 0.0556], ["C", 0.1667, 0.5, 0.0697], ["C", 0.3333, 0.8333, 0.0697], ["C", 0.1667, 1.0, 0.0697], ["C", 0.3333, 0.3333, 0.0697], ["C", 0.5, 0.6667, 0.0697], ["C", 0.5, 0.1667, 0.0697], ["C", 0.6667, 0.5, 0.0697], ["C", 0.8333, 0.8333, 0.0697], ["C", 0.6667, 1.0, 0.0697], ["C", 0.8333, 0.3333, 0.0697], ["C", 0.0, 0.6667, 0.0697], ["C", 0.0, 0.1667, 0.0697], ["Si", 0.1667, 0.5, 0.1117], ["Si", 0.3333, 0.8333, 0.1117], ["Si", 0.1667, 1.0, 0.1117], ["Si", 0.3333, 0.3333, 0.1117], ["Si", 0.5, 0.6667, 0.1117], ["Si", 0.5, 0.1667, 0.1117], ["Si", 0.6667, 0.5, 0.1117], ["Si", 0.8333, 0.8333, 0.1117], ["Si", 0.6667, 1.0, 0.1117], ["Si", 0.8333, 0.3333, 0.1117], ["Si", 0.0, 0.6667, 0.1117], ["Si", 0.0, 0.1667, 0.1117], ["C", 0.1667, 0.6667, 0.1257], ["C", 0.3333, 0.0, 0.1257], ["C", 0.1667, 0.1667, 0.1257], ["C", 0.3333, 0.5, 0.1257], ["C", 0.5, 0.8333, 0.1257], ["C", 0.5, 0.3333, 0.1257], ["C", 0.6667, 0.6667, 0.1257], ["C", 0.8333, 0.0, 0.1257], ["C", 0.6667, 0.1667, 0.1257], ["C", 0.8333, 0.5, 0.1257], ["C", 0.0, 0.8333, 0.1257], ["C", 0.0, 0.3333, 0.1257], ["Si", 0.1667, 0.6667, 0.1676], ["Si", 0.3333, 0.0, 0.1676], ["Si", 0.1667, 0.1667, 0.1676], ["Si", 0.3333, 0.5, 0.1676], ["Si", 0.5, 0.8333, 0.1676], ["Si", 0.5, 0.3333, 0.1676], ["Si", 0.6667, 0.6667, 0.1676], ["Si", 0.8333, 0.0, 0.1676], ["Si", 0.6667, 0.1667, 0.1676], ["Si", 0.8333, 0.5, 0.1676], ["Si", 0.0, 0.8333, 0.1676], ["Si", 0.0, 0.3333, 0.1676], ["C", 1.0, 0.5, 0.1814], ["C", 0.1667, 0.8333, 0.1814], ["C", 0.0, 0.0, 0.1814], ["C", 0.1667, 0.3333, 0.1814], ["C", 0.3333, 0.6667, 0.1814], ["C", 0.3333, 0.1667, 0.1814], ["C", 0.5, 0.5, 0.1814], ["C", 0.6667, 0.8333, 0.1814], ["C", 0.5, 1.0, 0.1814], ["C", 0.6667, 0.3333, 0.1814], ["C", 0.8333, 0.6667, 0.1814], ["C", 0.8333, 0.1667, 0.1814], ["Si", 1.0, 0.5, 0.2234], ["Si", 0.1667, 0.8333, 0.2234], ["Si", 0.0, 0.0, 0.2234], ["Si", 0.1667, 0.3333, 0.2234], ["Si", 0.3333, 0.6667, 0.2234], ["Si", 0.3333, 0.1667, 0.2234], ["Si", 0.5, 0.5, 0.2234], ["Si", 0.6667, 0.8333, 0.2234], ["Si", 0.5, 1.0, 0.2234], ["Si", 0.6667, 0.3333, 0.2234], ["Si", 0.8333, 0.6667, 0.2234], ["Si", 0.8333, 0.1667, 0.2234], ["C", 0.1667, 0.6667, 0.2374], ["C", 0.3333, 0.0, 0.2374], ["C", 0.1667, 0.1667, 0.2374], ["C", 0.3333, 0.5, 0.2374], ["C", 0.5, 0.8333, 0.2374], ["C", 0.5, 0.3333, 0.2374], ["C", 0.6667, 0.6667, 0.2374], ["C", 0.8333, 0.0, 0.2374], ["C", 0.6667, 0.1667, 0.2374], ["C", 0.8333, 0.5, 0.2374], ["C", 0.0, 0.8333, 0.2374], ["C", 0.0, 0.3333, 0.2374], ["H", 0.1667, 0.6667, 0.2612], ["H", 0.3333, 0.0, 0.2612], ["H", 0.1667, 0.1667, 0.2612], ["H", 0.3333, 0.5, 0.2612], ["H", 0.5, 0.8333, 0.2612], ["H", 0.5, 0.3333, 0.2612], ["H", 0.6667, 0.6667, 0.2612], ["H", 0.8333, 0.0, 0.2612], ["H", 0.6667, 0.1667, 0.2612], ["H", 0.8333, 0.5, 0.2612], ["H", 0.0, 0.8333, 0.2612], ["H", 0.0, 0.3333, 0.2612], ["O", 0.8829, 0.7951, 0.8868], ["O", 0.4264, 0.0957, 0.7943], ["O", 0.6728, 0.8209, 0.7332], ["Ti", 0.5872, 0.8548, 0.7655], ["Mg", 0.8291, 0.3084, 0.7087], ["Ti", 0.1173, 0.3645, 0.8216], ["O", 0.5248, 0.9838, 0.7491], ["O", 0.4807, 0.3082, 0.6895], ["Ti", 0.6159, 0.3019, 0.914], ["O", 0.0246, 0.5037, 0.6447], ["O", 0.0049, 0.7778, 0.8015], ["O", 0.2371, 0.7372, 0.8019], ["Ti", 0.3504, 0.1877, 0.8143], ["Mg", 0.2398, 0.9149, 0.7827], ["N", 0.8024, 0.9629, 0.7768], ["O", 0.3421, 0.683, 0.9644], ["O", 0.5936, 0.2932, 0.7518], ["Ti", 0.1738, 0.5263, 0.6699], ["O", 0.589, 0.9609, 0.8021], ["O", 0.3342, 0.1751, 0.9634], ["O", 0.8769, 0.9398, 0.8286], ["O", 0.8539, 0.5365, 0.8459], ["O", 0.6407, 0.5929, 0.698], ["N", 0.6577, 0.846, 0.9623], ["Ti", 0.6797, 0.5011, 0.6692], ["O", 0.2022, 0.8, 0.7462], ["O", 0.991, 0.344, 0.8621], ["Mg", 0.847, 0.9445, 0.8707], ["Mg", 0.4975, 0.6482, 0.7115], ["Ti", 0.9955, 0.172, 0.6726], ["O", 0.647, 0.322, 0.6444], ["O", 0.0109, 0.0097, 0.6447], ["O", 0.7675, 0.4497, 0.6995], ["Ti", 0.8122, 0.0081, 0.9421], ["O", 0.1835, 0.3284, 0.9647], ["O", 0.8418, 0.1654, 0.9632], ["Ti", 0.2673, 0.7305, 0.8794], ["Ti", 0.1438, 0.9709, 0.6707], ["Ti", 0.3429, 0.8421, 0.7128], ["N", 0.1153, 0.7355, 0.8616], ["O", 0.1572, 0.5592, 0.9056], ["O", 0.9741, 0.9825, 0.9622], ["Ti", 0.7849, 0.0503, 0.8136], ["Ti", 0.9989, 0.3001, 0.7628], ["Mg", 0.1697, 0.678, 0.9418], ["O", 0.4509, 0.3191, 0.9088], ["O", 0.5103, 0.1026, 0.9111], ["O", 0.0133, 0.3347, 0.6895], ["O", 0.8263, 0.6723, 0.9642], ["O", 0.3381, 0.9953, 0.6925], ["N", 0.7854, 0.4848, 0.9061], ["O", 0.3174, 0.6436, 0.6436], ["O", 0.6475, 0.1456, 0.6906], ["Ti", 0.6561, 0.9768, 0.6713], ["Ti", 0.5035, 0.1566, 0.6722], ["O", 0.8356, 0.0309, 0.6947], ["O", 0.0103, 0.4728, 0.8151], ["Ti", 0.4974, 0.8505, 0.9435], ["O", 0.6627, 0.8513, 0.6444], ["O", 0.7374, 0.0362, 0.857], ["O", 0.2361, 0.3413, 0.9083], ["O", 0.0173, 0.1736, 0.741], ["Ti", 0.0171, 0.9093, 0.9222], ["Ti", 0.8448, 0.5294, 0.9452], ["O", 0.9844, 0.9041, 0.7523], ["Ti", 0.8301, 0.35, 0.8426], ["Ti", 0.42, 0.5069, 0.7811], ["Ti", 0.3331, 0.3352, 0.9436], ["Ti", 0.871, 0.9718, 0.737], ["O", 0.0204, 0.7207, 0.9205], ["O", 0.812, 0.5999, 0.7503], ["O", 0.3357, 0.16, 0.6443], ["O", 0.1698, 0.3314, 0.6442], ["O", 0.2008, 0.2906, 0.8529], ["Ti", 0.2114, 0.6223, 0.7643], ["Ti", 0.9699, 0.9293, 0.7945], ["O", 0.6909, 0.2475, 0.8742], ["O", 0.0259, 0.8543, 0.6962], ["O", 0.8399, 0.1509, 0.6446], ["O", 0.1652, 0.167, 0.6869], ["O", 0.4345, 0.3778, 0.8052], ["Ti", 0.1655, 0.4268, 0.8821], ["O", 0.5169, 0.0133, 0.6443], ["N", 0.1884, 0.0413, 0.9073], ["O", 0.1815, 0.8538, 0.9639], ["O", 0.5109, 0.6951, 0.7952], ["O", 0.4873, 0.9907, 0.9651], ["O", 0.4401, 0.8845, 0.861], ["O", 0.6476, 0.9584, 0.9139], ["O", 0.1662, 0.0624, 0.7997], ["Ti", 0.9228, 0.6511, 0.884], ["O", 0.9234, 0.0206, 0.91], ["O", 0.3418, 0.8237, 0.917], ["O", 0.8117, 0.6401, 0.6445], ["O", 0.1603, 0.8493, 0.6437], ["O", 0.4778, 0.4864, 0.9633], ["Mg", 0.3337, 0.0098, 0.9369], ["O", 0.0043, 0.5188, 0.9637], ["Ti", 0.282, 0.2109, 0.8827], ["Ti", 0.0454, 0.6573, 0.824], ["Mg", 0.9973, 0.7418, 0.732], ["O", 0.3844, 0.698, 0.744], ["O", 0.805, 0.2334, 0.7529], ["Ti", 0.6601, 0.4793, 0.7319], ["O", 0.2852, 0.5862, 0.8568], ["O", 0.3207, 0.48, 0.6906], ["O", 0.0508, 0.4898, 0.7461], ["O", 0.5036, 0.8434, 0.6935], ["O", 0.3701, 0.1645, 0.8538], ["O", 0.4943, 0.5024, 0.7462], ["O", 0.4949, 0.4752, 0.6445], ["Mg", 0.4264, 0.7837, 0.8226], ["Ti", 0.3336, 0.3362, 0.6727], ["N", 0.2182, 0.4554, 0.7846], ["Ti", 0.6145, 0.1616, 0.7707], ["Ti", 0.5954, 0.0409, 0.8805], ["O", 0.7328, 0.2325, 0.8122], ["N", 0.6777, 0.349, 0.9571], ["O", 0.2075, 0.6775, 0.6952], ["N", 0.9752, 0.2142, 0.803]]}, "definitions": "The barrier for holes is the channel's valence edge less the insulator's, and that for electrons is the insulator's conduction edge less the channel's. By our own rule, the glass's valence edge passes over one filled level for every 20 anions, which in oxides usually puts it 0.2 to 0.7 eV under the highest, and with nitrogen can put it further. Its conduction edge passes over up to as many empty levels that are spread over fewer than ten atoms.", "run_times": ["r²SCAN and HSE06 on the channel's crystal (8 atoms): 8 s on 16 vCPUs (Intel Xeon).", "melt, quench and vibrations of the glass with PET-MAD, 6 runs (109 atoms): 1,900 to 3,151 s each on 4 vCPUs (AMD EPYC).", "r²SCAN relaxation of the glass in the DFT code, 6 runs (109 atoms): 133 to 521 s each on 16 vCPUs (AMD EPYC, Intel Xeon).", "levels of the glass in the DFT code, once with HSE06 and twice with dielectric-dependent PBE0, 6 runs (109 atoms): 459 to 839 s each on 16 vCPUs (AMD EPYC, Intel Xeon).", "melt and quench of the insulator on the channel with PET-MAD, 10 runs (288 atoms): 642 to 1,975 s each on 16 vCPUs (AMD EPYC, Intel Xeon).", "r²SCAN relaxation of the stack in the DFT code, 10 runs (384 atoms): 192 to 685 s each on 16 vCPUs (AMD EPYC, Intel Xeon)."]}